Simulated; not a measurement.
{"pair": "Ne–Pt", "atomic_numbers": [10, 78], "series": ["Short-range repulsion between Ne and another atom", "Short-range repulsion between Pt and another atom"], "about": "The energy of two neutral atoms as they're pushed together, over that of the separate atoms in the same method. It sets how an ion scatters and slows in plasma etching, sputtering and implantation. Each value is that of the lowest electronic state found with the nuclei at rest. A real collision can be too fast to stay in that state, and can eject electrons, and in a solid the neighbours change the last few eV.", "method": "All-electron calculations in PySCF, spin-unrestricted, with scalar relativity (spin-free X2C), Gaussian nuclei, density fitting and no spin–orbit coupling. The basis is Dyall's uncontracted all-electron triple-zeta one, to which we added even-tempered diffuse functions, and d and f functions in its gaps. It has no counterpoise correction. Of the functionals, r²SCAN is the main one, and only ωB97M-V has a term for dispersion.", "search": "At each distance r²SCAN searched the spins and the numbers of filled σ, π, δ and φ orbitals, in the like double-zeta basis, with real orbitals and the symmetry C2v. It moved one electron at a time, tried the neighbouring distances' configurations and orbitals, and tried opposite spins on the two atoms. The other methods ranked up to twelve of its configurations within 2 eV of its lowest, in that basis. Its own lowest few and each of theirs were then run in the triple-zeta basis, where each method gives its lowest. They all start from r²SCAN's orbitals, so they can miss a state that it puts higher or lacks, as where Hartree–Fock would part the two spins further, or slide into another of the same symmetry. No solution's stability was tested, so one may be a saddle point, and too high. For each free atom, up to eight within 2 eV were run in every method. A d-block atom was also run from every high-spin filling of its s and d orbitals, and of their hybrids. Under about 100 eV, Hartree–Fock then made a like search of its own for the pair, and gives the lower of its two results. MP2 and CCSD(T) weren't run on that search's states.", "correlated_methods": "CCSD(T) is unrestricted MP2 in the triple-zeta basis, plus the difference between CCSD(T) and MP2 in the double-zeta one, without its highest empty orbitals. For the pair it's the lowest over the configurations that are lowest in r²SCAN, ωB97M-V or MP2. A run with an amplitude over 0.6 has broken down, and isn't counted, for the pair or for an atom. CCSD(T) also needs the same Hartree–Fock determinant in both bases. So under 100 eV it isn't given where a jump in the difference between their MP2 correlation energies suggests otherwise, as at about 0.2% of points. MP2 and CCSD(T) correlate the outer 40 of the 88 electrons, and are given only at distances where a gap still lies between those and the rest. In MP2 tests of four heavy pairs that freeze shallow shells, that raised the repulsion by up to 4% at 20 to 110 eV, and by up to 16% at a few eV.", "formulas": "ZBL, Kr–C and Molière aren't calculations of this pair. They're the general screened Coulomb formulas that simulators of sputtering and implantation use, with the last two on Firsov's screening length, as in SDTrimSP's manual (Mutzke et al., report IPP 2019-02).", "numerical_checks": "A sample of 89 pairs was searched again, about twice as widely. Atoms with open d shells are the hardest to search, and there is one such atom in 39 of those pairs, and two in 14. Of the sample's 1845 distances, the second search was over 0.05 eV lower at 5 (at worst by 0.08 eV, for Mg–La at 2.2 Å, or 4% of its energy of 2.11 eV), and the first at 4 (at worst by 0.12 eV, for Br–Zr at 2 Å, or 7.1% of its energy of -1.67 eV). At 24 test geometries of 12 pairs, a much finer grid, exact integrals on the same density, and dropping fewer nearly dependent functions each moved r²SCAN's repulsion by at most 0.004 eV, and at most 0.7%.", "lab_check": "This sort of pair hasn't been checked against measurements, which we have only for pairs of noble gases. Pairs of noble gases missed our check against 26 curves of 14 pairs, which were fitted to the scattering of fast beams between 1954 and 1974, and mostly come from one review (Leonas, Sov. Phys. Usp. 15, 266 (1973)). At the middles of those curves, from 0.4 to 78 eV, r²SCAN's closest approach is off by a mean 5.4% (the mark was 5%, the signed mean is +3.7% and the worst 13%), CCSD(T)'s by 5.4% and the ZBL formula's by 9.7%. In its changes between pairs, of a mean 0.61 Å, r²SCAN is off by 21% (the mark was a third), with the right sign in 219 of the 222 over 0.1 Å.", "doubts": ["All the methods lack spin–orbit coupling, which is strong in Pt. In rough tests of six pairs with W, Pt, Pb or Bi (smeared r²SCAN without spin, in the double-zeta basis), it raised the repulsion by 8 to 48% at 2 to 5 eV, and moved it by up to 5% near 35 eV, and by at most 0.6% over 200 eV. So the last few eV are probably too low, and the free atom's spin needn't be the real one's."], "free_atoms_in_r²SCAN": {"Ne": {"spin": 0, "highest_filled_level_eV": -13.97}, "Pt": {"spin": 2, "highest_filled_level_eV": -5.54}}, "energies_eV": [{"distance_Å": 0.25, "r²SCAN": 7472.4, "LDA": 7460.8, "PBE0": 7470.9, "ωB97M-V": 7473.3, "Hartree–Fock": 7476.0, "ZBL": 8135.2, "Kr–C": 7602.0, "Molière": 7659.0}, {"distance_Å": 0.3, "r²SCAN": 4778.8, "LDA": 4770.1, "PBE0": 4777.3, "ωB97M-V": 4779.1, "Hartree–Fock": 4779.3, "MP2": 4774.9, "CCSD(T)": 4776.2, "ZBL": 5273.4, "Kr–C": 4927.3, "Molière": 5156.4}, {"distance_Å": 0.35, "r²SCAN": 3198.4, "LDA": 3190.8, "PBE0": 3197.2, "ωB97M-V": 3198.6, "Hartree–Fock": 3198.8, "MP2": 3194.2, "CCSD(T)": 3195.5, "ZBL": 3568.1, "Kr–C": 3327.1, "Molière": 3631.9}, {"distance_Å": 0.4, "r²SCAN": 2229.2, "LDA": 2222.2, "PBE0": 2228.2, "ωB97M-V": 2229.4, "Hartree–Fock": 2230.2, "MP2": 2225.6, "CCSD(T)": 2226.7, "ZBL": 2496.5, "Kr–C": 2318.2, "Molière": 2640.0}, {"distance_Å": 0.45, "r²SCAN": 1597.5, "LDA": 1591.1, "PBE0": 1596.6, "ωB97M-V": 1597.7, "Hartree–Fock": 1598.9, "MP2": 1594.5, "CCSD(T)": 1595.3, "ZBL": 1794.5, "Kr–C": 1656.6, "Molière": 1962.8}, {"distance_Å": 0.5, "r²SCAN": 1162.2, "LDA": 1156.6, "PBE0": 1161.4, "ωB97M-V": 1162.4, "Hartree–Fock": 1163.4, "MP2": 1159.5, "CCSD(T)": 1160.1, "ZBL": 1318.6, "Kr–C": 1208.8, "Molière": 1483.9}, {"distance_Å": 0.6, "r²SCAN": 636.5, "LDA": 632.1, "PBE0": 635.8, "ωB97M-V": 636.5, "Hartree–Fock": 636.9, "MP2": 634.1, "CCSD(T)": 634.4, "ZBL": 749.9, "Kr–C": 677.1, "Molière": 878.4}, {"distance_Å": 0.7, "r²SCAN": 368.4, "LDA": 364.4, "PBE0": 367.9, "ωB97M-V": 368.2, "Hartree–Fock": 369.2, "MP2": 367.1, "CCSD(T)": 366.8, "ZBL": 449.3, "Kr–C": 399.6, "Molière": 537.0}, {"distance_Å": 0.8, "r²SCAN": 223.0, "LDA": 219.5, "PBE0": 222.8, "ωB97M-V": 223.1, "Hartree–Fock": 224.5, "MP2": 223.0, "CCSD(T)": 222.6, "ZBL": 279.9, "Kr–C": 245.2, "Molière": 335.7}, {"distance_Å": 0.9, "r²SCAN": 138.5, "LDA": 135.4, "PBE0": 138.4, "ωB97M-V": 138.7, "Hartree–Fock": 141.5, "MP2": 137.5, "CCSD(T)": 138.3, "ZBL": 179.6, "Kr–C": 154.9, "Molière": 213.3}, {"distance_Å": 1.0, "r²SCAN": 86.3, "LDA": 83.67, "PBE0": 86.29, "ωB97M-V": 86.7, "Hartree–Fock": 89.22, "MP2": 85.7, "CCSD(T)": 86.39, "ZBL": 118.2, "Kr–C": 100.0, "Molière": 137.2}, {"distance_Å": 1.1, "r²SCAN": 53.36, "LDA": 51.17, "PBE0": 53.43, "ωB97M-V": 53.82, "Hartree–Fock": 55.98, "MP2": 52.92, "CCSD(T)": 53.5, "ZBL": 79.39, "Kr–C": 65.7, "Molière": 89.18}, {"distance_Å": 1.2, "r²SCAN": 32.66, "LDA": 30.84, "PBE0": 32.8, "ωB97M-V": 33.12, "Hartree–Fock": 34.98, "MP2": 32.31, "CCSD(T)": 32.77, "ZBL": 54.33, "Kr–C": 43.71, "Molière": 58.45}, {"distance_Å": 1.3, "r²SCAN": 19.83, "LDA": 18.32, "PBE0": 20.02, "ωB97M-V": 20.26, "Hartree–Fock": 21.9, "MP2": 19.54, "CCSD(T)": 19.91, "ZBL": 37.8, "Kr–C": 29.37, "Molière": 38.57}, {"distance_Å": 1.4, "r²SCAN": 12.01, "LDA": 10.74, "PBE0": 12.23, "ωB97M-V": 12.39, "Hartree–Fock": 13.88, "MP2": 11.75, "CCSD(T)": 12.06, "ZBL": 26.71, "Kr–C": 19.9, "Molière": 25.61}, {"distance_Å": 1.5, "r²SCAN": 7.315, "LDA": 6.227, "PBE0": 7.543, "ωB97M-V": 7.617, "Hartree–Fock": 9.022, "MP2": 7.052, "CCSD(T)": 7.337, "ZBL": 19.14, "Kr–C": 13.57, "Molière": 17.09}, {"distance_Å": 1.6, "r²SCAN": 4.532, "LDA": 3.587, "PBE0": 4.752, "ωB97M-V": 4.747, "Hartree–Fock": 6.095, "MP2": 4.247, "CCSD(T)": 4.52, "ZBL": 13.9, "Kr–C": 9.303, "Molière": 11.45}, {"distance_Å": 1.8, "r²SCAN": 1.971, "LDA": 1.216, "PBE0": 2.129, "ωB97M-V": 1.988, "Hartree–Fock": 2.962, "MP2": 1.613, "CCSD(T)": 1.855, "ZBL": 7.58, "Kr–C": 4.431, "Molière": 5.204}, {"distance_Å": 2.0, "r²SCAN": 1.011, "LDA": 0.499, "PBE0": 1.143, "ωB97M-V": 0.973, "Hartree–Fock": 1.419, "MP2": 0.764, "CCSD(T)": 0.92, "ZBL": 4.301, "Kr–C": 2.139, "Molière": 2.394}, {"distance_Å": 2.2, "r²SCAN": 0.419, "LDA": 0.19, "PBE0": 0.524, "ωB97M-V": 0.493, "Hartree–Fock": 0.738, "MP2": 0.525, "CCSD(T)": 0.518, "ZBL": 2.518, "Kr–C": 1.044, "Molière": 1.113}, {"distance_Å": 2.4, "r²SCAN": 0.171, "LDA": 0.014, "PBE0": 0.248, "ωB97M-V": 0.223, "Hartree–Fock": 0.411, "MP2": 0.245, "CCSD(T)": 0.243, "ZBL": 1.512, "Kr–C": 0.514, "Molière": 0.521}, {"distance_Å": 2.6, "r²SCAN": 0.066, "LDA": -0.041, "PBE0": 0.117, "ωB97M-V": 0.105, "Hartree–Fock": 0.239, "MP2": 0.111, "CCSD(T)": 0.113, "ZBL": 0.925, "Kr–C": 0.255, "Molière": 0.246}, {"distance_Å": 2.8, "r²SCAN": 0.023, "LDA": -0.05, "PBE0": 0.053, "ωB97M-V": 0.054, "Hartree–Fock": 0.143, "MP2": 0.045, "CCSD(T)": 0.049, "ZBL": 0.575, "Kr–C": 0.127, "Molière": 0.117}], "closest_approach": {"about": "The turning point of a head-on collision with that energy in the centre-of-mass frame, by interpolating each method's energies.", "values": [{"energy_eV": 1, "distance_Å": {"r²SCAN": 2.003, "LDA": 1.842, "PBE0": 2.037, "ωB97M-V": 1.992, "Hartree–Fock": 2.104, "MP2": 1.916, "CCSD(T)": 1.974, "ZBL": 2.568, "Kr–C": 2.212, "Molière": 2.228}, "formulas'_errors_in_%_of_r²SCAN's_distance": {"ZBL": 28.2, "Kr–C": 10.4, "Molière": 11.2}, "of_the_methods_but_Hartree–Fock": {"spread_in_%_of_r²SCAN's_distance": 9.7, "against_ZBL": "all stop the atoms closer together"}}, {"energy_eV": 3, "distance_Å": {"r²SCAN": 1.694, "LDA": 1.632, "PBE0": 1.709, "ωB97M-V": 1.701, "Hartree–Fock": 1.796, "MP2": 1.669, "CCSD(T)": 1.688, "ZBL": 2.133, "Kr–C": 1.907, "Molière": 1.942}, "formulas'_errors_in_%_of_r²SCAN's_distance": {"ZBL": 25.9, "Kr–C": 12.5, "Molière": 14.6}, "of_the_methods_but_Hartree–Fock": {"spread_in_%_of_r²SCAN's_distance": 4.5, "against_ZBL": "all stop the atoms closer together"}}, {"energy_eV": 10, "distance_Å": {"r²SCAN": 1.437, "LDA": 1.413, "PBE0": 1.441, "ωB97M-V": 1.444, "Hartree–Fock": 1.475, "MP2": 1.432, "CCSD(T)": 1.438, "ZBL": 1.707, "Kr–C": 1.581, "Molière": 1.634}, "formulas'_errors_in_%_of_r²SCAN's_distance": {"ZBL": 18.8, "Kr–C": 10.0, "Molière": 13.7}, "of_the_methods_but_Hartree–Fock": {"spread_in_%_of_r²SCAN's_distance": 2.1, "against_ZBL": "all stop the atoms closer together"}}, {"energy_eV": 30, "distance_Å": {"r²SCAN": 1.217, "LDA": 1.205, "PBE0": 1.218, "ωB97M-V": 1.22, "Hartree–Fock": 1.233, "MP2": 1.215, "CCSD(T)": 1.218, "ZBL": 1.366, "Kr–C": 1.295, "Molière": 1.361}, "formulas'_errors_in_%_of_r²SCAN's_distance": {"ZBL": 12.2, "Kr–C": 6.4, "Molière": 11.8}, "of_the_methods_but_Hartree–Fock": {"spread_in_%_of_r²SCAN's_distance": 1.2, "against_ZBL": "all stop the atoms closer together"}}, {"energy_eV": 100, "distance_Å": {"r²SCAN": 0.969, "LDA": 0.963, "PBE0": 0.969, "ωB97M-V": 0.97, "Hartree–Fock": 0.975, "MP2": 0.967, "CCSD(T)": 0.969, "ZBL": 1.041, "Kr–C": 1.0, "Molière": 1.073}, "formulas'_errors_in_%_of_r²SCAN's_distance": {"ZBL": 7.5, "Kr–C": 3.2, "Molière": 10.8}, "of_the_methods_but_Hartree–Fock": {"spread_in_%_of_r²SCAN's_distance": 0.7, "against_ZBL": "all stop the atoms closer together"}}, {"energy_eV": 300, "distance_Å": {"r²SCAN": 0.74, "LDA": 0.738, "PBE0": 0.74, "ωB97M-V": 0.74, "Hartree–Fock": 0.741, "MP2": 0.74, "CCSD(T)": 0.739, "ZBL": 0.785, "Kr–C": 0.758, "Molière": 0.824}, "formulas'_errors_in_%_of_r²SCAN's_distance": {"ZBL": 6.1, "Kr–C": 2.4, "Molière": 11.4}, "of_the_methods_but_Hartree–Fock": {"spread_in_%_of_r²SCAN's_distance": 0.3, "against_ZBL": "all stop the atoms closer together"}}, {"energy_eV": 1000, "distance_Å": {"r²SCAN": 0.524, "LDA": 0.523, "PBE0": 0.524, "ωB97M-V": 0.524, "Hartree–Fock": 0.524, "MP2": 0.524, "CCSD(T)": 0.524, "ZBL": 0.548, "Kr–C": 0.532, "Molière": 0.575}, "formulas'_errors_in_%_of_r²SCAN's_distance": {"ZBL": 4.5, "Kr–C": 1.4, "Molière": 9.6}, "of_the_methods_but_Hartree–Fock": {"spread_in_%_of_r²SCAN's_distance": 0.2, "against_ZBL": "all stop the atoms closer together"}}, {"energy_eV": 3000, "distance_Å": {"r²SCAN": 0.3585, "LDA": 0.3582, "PBE0": 0.3585, "ωB97M-V": 0.3585, "Hartree–Fock": 0.3585, "MP2": 0.3583, "CCSD(T)": 0.3584, "ZBL": 0.3738, "Kr–C": 0.3639, "Molière": 0.3795}, "formulas'_errors_in_%_of_r²SCAN's_distance": {"ZBL": 4.2, "Kr–C": 1.5, "Molière": 5.8}, "of_the_methods_but_Hartree–Fock": {"spread_in_%_of_r²SCAN's_distance": 0.1, "against_ZBL": "all stop the atoms closer together"}}]}, "momentum_transfer_cross_section": {"about": "The classical scattering integral of 1 − cos θ over the impact area, at that energy in the centre-of-mass frame, by our own quadrature. A calculated curve counts only where it's positive, so the pair's attraction is left out. The nuclear stopping is the energy that the moving atom loses to one at rest, integrated over the impact area, and so is that area times half its loss in a head-on collision. It's for the elements' mean masses, and leaves out electronic stopping.", "values": [{"energy_eV": 100, "area_Å²": {"r²SCAN": 3.41, "LDA": 3.37, "PBE0": 3.41, "ωB97M-V": 3.42, "Hartree–Fock": 3.46, "MP2": 3.4, "CCSD(T)": 3.41, "ZBL": 4.02, "Kr–C": 3.7, "Molière": 4.2}, "formulas'_errors_in_%_of_r²SCAN's_area": {"ZBL": 18.0, "Kr–C": 8.4, "Molière": 23.1}, "nuclear_stopping": {"Ne on Pt": {"energy_in_the_laboratory_eV": 110, "eV_Å²": {"r²SCAN": 63.9, "ZBL": 75.4}}, "Pt on Ne": {"energy_in_the_laboratory_eV": 1067, "eV_Å²": {"r²SCAN": 618.0, "ZBL": 729.0}}}}, {"energy_eV": 300, "area_Å²": {"r²SCAN": 2.09, "LDA": 2.07, "PBE0": 2.09, "ωB97M-V": 2.09, "Hartree–Fock": 2.1, "MP2": 2.09, "CCSD(T)": 2.09, "ZBL": 2.36, "Kr–C": 2.19, "Molière": 2.57}, "formulas'_errors_in_%_of_r²SCAN's_area": {"ZBL": 12.7, "Kr–C": 4.9, "Molière": 23.2}, "nuclear_stopping": {"Ne on Pt": {"energy_in_the_laboratory_eV": 331, "eV_Å²": {"r²SCAN": 118.0, "ZBL": 133.0}}, "Pt on Ne": {"energy_in_the_laboratory_eV": 3200, "eV_Å²": {"r²SCAN": 1140.0, "ZBL": 1280.0}}}}, {"energy_eV": 1000, "area_Å²": {"r²SCAN": 1.09, "LDA": 1.08, "PBE0": 1.09, "ωB97M-V": 1.09, "Hartree–Fock": 1.09, "MP2": 1.08, "CCSD(T)": 1.08, "ZBL": 1.2, "Kr–C": 1.12, "Molière": 1.33}, "formulas'_errors_in_%_of_r²SCAN's_area": {"ZBL": 10.3, "Kr–C": 3.6, "Molière": 22.6}, "nuclear_stopping": {"Ne on Pt": {"energy_in_the_laboratory_eV": 1103, "eV_Å²": {"r²SCAN": 204.0, "ZBL": 225.0}}, "Pt on Ne": {"energy_in_the_laboratory_eV": 10667, "eV_Å²": {"r²SCAN": 1970.0, "ZBL": 2170.0}}}}, {"energy_eV": 3000, "area_Å²": {"r²SCAN": 0.54, "LDA": 0.539, "PBE0": 0.54, "ωB97M-V": 0.54, "Hartree–Fock": 0.54, "MP2": 0.539, "CCSD(T)": 0.539, "ZBL": 0.586, "Kr–C": 0.554, "Molière": 0.628}, "formulas'_errors_in_%_of_r²SCAN's_area": {"ZBL": 8.4, "Kr–C": 2.6, "Molière": 16.3}, "nuclear_stopping": {"Ne on Pt": {"energy_in_the_laboratory_eV": 3310, "eV_Å²": {"r²SCAN": 304.0, "ZBL": 329.0}}, "Pt on Ne": {"energy_in_the_laboratory_eV": 32002, "eV_Å²": {"r²SCAN": 2940.0, "ZBL": 3180.0}}}}]}, "electronic_states": {"about": "In r²SCAN. The screening is the energy as a share of the bare nuclei's repulsion. The spin is the excess of electrons with one spin over those with the other, or 2S. Where S² is well over S(S + 1), the determinant mixes several spin states, and its spin needn't be the true ground state's. Other methods' spins are given where their lowest configuration's differs. A dipole is positive if the second atom's end is. The next configuration's energy is over the lowest's, and is given only where one that was run lies within 1 eV. It has to differ in its numbers of σ, π, δ or φ electrons, or of doubly filled orbitals.", "values": [{"distance_Å": 0.25, "screening": 0.166, "electrons": "32 σ, 36 π, 16 δ, 4 φ", "spin": 0, "S²": 0.0, "highest_filled_level_eV": -5.79, "dipole_D": 1.98, "starts_tried": 4}, {"distance_Å": 0.3, "screening": 0.128, "electrons": "32 σ, 36 π, 16 δ, 4 φ", "spin": 0, "S²": 0.0, "highest_filled_level_eV": -7.32, "dipole_D": 1.27, "starts_tried": 5}, {"distance_Å": 0.35, "screening": 0.0997, "electrons": "32 σ, 36 π, 16 δ, 4 φ", "spin": 0, "S²": 0.0, "highest_filled_level_eV": -7.3, "dipole_D": 0.88, "starts_tried": 5}, {"distance_Å": 0.4, "screening": 0.0794, "electrons": "32 σ, 36 π, 16 δ, 4 φ", "spin": 0, "S²": 0.0, "highest_filled_level_eV": -7.19, "dipole_D": 0.04, "starts_tried": 5}, {"distance_Å": 0.45, "screening": 0.064, "electrons": "32 σ, 36 π, 16 δ, 4 φ", "spin": 0, "S²": 0.0, "highest_filled_level_eV": -6.9, "dipole_D": -1.06, "starts_tried": 5}, {"distance_Å": 0.5, "screening": 0.0517, "electrons": "32 σ, 36 π, 16 δ, 4 φ", "spin": 0, "S²": 0.0, "highest_filled_level_eV": -6.4, "dipole_D": -0.52, "starts_tried": 7}, {"distance_Å": 0.6, "screening": 0.034, "electrons": "32 σ, 36 π, 16 δ, 4 φ", "spin": 0, "S²": 0.0, "highest_filled_level_eV": -5.95, "dipole_D": 0.03, "starts_tried": 10}, {"distance_Å": 0.7, "screening": 0.023, "electrons": "32 σ, 36 π, 16 δ, 4 φ", "spin": 0, "S²": 0.47, "highest_filled_level_eV": -5.58, "dipole_D": -1.69, "starts_tried": 11}, {"distance_Å": 0.8, "screening": 0.0159, "electrons": "32 σ, 36 π, 16 δ, 4 φ", "spin": 0, "S²": 0.48, "highest_filled_level_eV": -4.86, "dipole_D": -2.96, "starts_tried": 11}, {"distance_Å": 0.9, "screening": 0.0111, "electrons": "32 σ, 36 π, 16 δ, 4 φ", "spin": 0, "S²": 0.0, "highest_filled_level_eV": -4.13, "dipole_D": -4.24, "starts_tried": 10}, {"distance_Å": 1.0, "screening": 0.00768, "electrons": "32 σ, 36 π, 16 δ, 4 φ", "spin": 0, "S²": 0.0, "highest_filled_level_eV": -3.74, "dipole_D": -4.47, "starts_tried": 10}, {"distance_Å": 1.1, "screening": 0.00523, "electrons": "32 σ, 36 π, 16 δ, 4 φ", "spin": 0, "S²": 0.0, "highest_filled_level_eV": -3.98, "dipole_D": -3.92, "starts_tried": 9}, {"distance_Å": 1.2, "screening": 0.00349, "electrons": "32 σ, 36 π, 16 δ, 4 φ", "spin": 0, "S²": 0.0, "highest_filled_level_eV": -4.55, "dipole_D": -3.17, "starts_tried": 5}, {"distance_Å": 1.3, "screening": 0.0023, "electrons": "32 σ, 36 π, 16 δ, 4 φ", "spin": 0, "S²": 0.0, "highest_filled_level_eV": -5.09, "dipole_D": -2.55, "starts_tried": 6}, {"distance_Å": 1.4, "screening": 0.0015, "electrons": "32 σ, 36 π, 16 δ, 4 φ", "spin": 0, "S²": 0.0, "highest_filled_level_eV": -5.46, "dipole_D": -2.07, "starts_tried": 12}, {"distance_Å": 1.5, "screening": 0.000977, "electrons": "32 σ, 36 π, 16 δ, 4 φ", "spin": 0, "S²": 0.0, "highest_filled_level_eV": -5.43, "dipole_D": -1.69, "starts_tried": 12}, {"distance_Å": 1.6, "screening": 0.000646, "electrons": "32 σ, 36 π, 16 δ, 4 φ", "spin": 0, "S²": 0.0, "highest_filled_level_eV": -5.24, "dipole_D": -1.39, "starts_tried": 12}, {"distance_Å": 1.8, "screening": 0.000316, "electrons": "32 σ, 36 π, 16 δ, 4 φ", "spin": 0, "S²": 0.0, "highest_filled_level_eV": -4.9, "dipole_D": -0.95, "spin_in_other_methods": {"Hartree–Fock": 2}, "next_configuration_eV": 0.49, "starts_tried": 12}, {"distance_Å": 2.0, "screening": 0.00018, "electrons": "32 σ, 36 π, 16 δ, 4 φ", "spin": 2, "S²": 2.0, "highest_filled_level_eV": -5.11, "dipole_D": -1.94, "spin_in_other_methods": {"LDA": 0, "ωB97M-V": 0, "MP2": 0, "CCSD(T)": 0}, "next_configuration_eV": 0.04, "starts_tried": 15}, {"distance_Å": 2.2, "screening": 8.21e-05, "electrons": "32 σ, 36 π, 16 δ, 4 φ", "spin": 2, "S²": 2.0, "highest_filled_level_eV": -5.14, "dipole_D": -1.37, "next_configuration_eV": 0.05, "starts_tried": 15}, {"distance_Å": 2.4, "screening": 3.66e-05, "electrons": "32 σ, 36 π, 16 δ, 4 φ", "spin": 2, "S²": 2.0, "highest_filled_level_eV": -5.18, "dipole_D": -0.94, "next_configuration_eV": 0.06, "starts_tried": 15}, {"distance_Å": 2.6, "screening": 1.54e-05, "electrons": "32 σ, 36 π, 16 δ, 4 φ", "spin": 2, "S²": 2.0, "highest_filled_level_eV": -5.22, "dipole_D": -0.62, "next_configuration_eV": 0.04, "starts_tried": 15}, {"distance_Å": 2.8, "screening": 5.67e-06, "electrons": "32 σ, 36 π, 16 δ, 4 φ", "spin": 2, "S²": 2.0, "highest_filled_level_eV": -5.25, "dipole_D": -0.4, "next_configuration_eV": 0.01, "starts_tried": 15}]}, "convergence_with_the_basis": [{"distance_Å": 0.35, "r²SCAN_eV": {"double_zeta": 3226.4, "triple_zeta": 3198.4, "quadruple_zeta": 3195.2}, "triple_over_quadruple_in_%": 0.1}, {"distance_Å": 0.7, "r²SCAN_eV": {"double_zeta": 375.0, "triple_zeta": 368.4, "quadruple_zeta": 367.3}, "triple_over_quadruple_in_%": 0.3}, {"distance_Å": 1.2, "r²SCAN_eV": {"double_zeta": 33.2, "triple_zeta": 32.66, "quadruple_zeta": 32.57}, "triple_over_quadruple_in_%": 0.3}, {"distance_Å": 1.8, "r²SCAN_eV": {"double_zeta": 2.035, "triple_zeta": 1.971, "quadruple_zeta": 1.968}, "triple_over_quadruple_in_%": 0.2}], "against_VASP": {"about": "How close VASP's PAW files can come. These are other runs than those above: r²SCAN without spin and with Fermi smearing of 0.3 eV, for the pair and its atoms, so that both codes treat spin and occupations alike. The values are free energies. VASP had its PBE-made files, a cubic box of 11 Å and the stated cutoff. Its error is against PySCF with all electrons, and includes those of its frozen cores, its overlapping spheres, its cutoff and its box, and that of PySCF's basis. The box's reached 3.5% in tests with Cs, at 3 eV. VASP's error is given as a percentage only where the all-electron repulsion is over 3 eV. A null is a run that didn't converge or finish, as VASP's may not where its spheres overlap far.", "values": [{"distance_Å": 0.9, "all_electrons_eV": 138.7, "VASP_eV": {"Ne and Pt at 400 eV": 93.1, "Ne and Pt_pv at 400 eV": 137.6, "Ne_GW and Pt_sv_GW at 900 eV": 169.7}, "error_in_%": {"Ne and Pt at 400 eV": -32.9, "Ne and Pt_pv at 400 eV": -0.8, "Ne_GW and Pt_sv_GW at 900 eV": 22.4}}, {"distance_Å": 1.0, "all_electrons_eV": 86.5, "VASP_eV": {"Ne and Pt at 400 eV": 58.84, "Ne and Pt_pv at 400 eV": 83.89, "Ne_GW and Pt_sv_GW at 900 eV": 102.1}, "error_in_%": {"Ne and Pt at 400 eV": -32.0, "Ne and Pt_pv at 400 eV": -3.0, "Ne_GW and Pt_sv_GW at 900 eV": 18.0}}, {"distance_Å": 1.1, "all_electrons_eV": 53.58, "VASP_eV": {"Ne and Pt at 400 eV": 38.44, "Ne and Pt_pv at 400 eV": 51.95, "Ne_GW and Pt_sv_GW at 900 eV": 60.86}, "error_in_%": {"Ne and Pt at 400 eV": -28.3, "Ne and Pt_pv at 400 eV": -3.0, "Ne_GW and Pt_sv_GW at 900 eV": 13.6}}, {"distance_Å": 1.2, "all_electrons_eV": 32.88, "VASP_eV": {"Ne and Pt at 400 eV": 25.74, "Ne and Pt_pv at 400 eV": 32.47, "Ne_GW and Pt_sv_GW at 900 eV": 35.98}, "error_in_%": {"Ne and Pt at 400 eV": -21.7, "Ne and Pt_pv at 400 eV": -1.2, "Ne_GW and Pt_sv_GW at 900 eV": 9.4}}, {"distance_Å": 1.3, "all_electrons_eV": 20.06, "VASP_eV": {"Ne and Pt at 400 eV": 17.33, "Ne and Pt_pv at 400 eV": 20.29, "Ne_GW and Pt_sv_GW at 900 eV": 21.26}, "error_in_%": {"Ne and Pt at 400 eV": -13.6, "Ne and Pt_pv at 400 eV": 1.1, "Ne_GW and Pt_sv_GW at 900 eV": 6.0}}, {"distance_Å": 1.4, "all_electrons_eV": 12.24, "VASP_eV": {"Ne and Pt at 400 eV": 11.53, "Ne and Pt_pv at 400 eV": 12.58, "Ne_GW and Pt_sv_GW at 900 eV": 12.72}, "error_in_%": {"Ne and Pt at 400 eV": -5.8, "Ne and Pt_pv at 400 eV": 2.8, "Ne_GW and Pt_sv_GW at 900 eV": 3.9}}, {"distance_Å": 1.5, "all_electrons_eV": 7.529, "VASP_eV": {"Ne and Pt at 400 eV": 7.56, "Ne and Pt_pv at 400 eV": 7.784, "Ne_GW and Pt_sv_GW at 900 eV": 7.757}, "error_in_%": {"Ne and Pt at 400 eV": 0.4, "Ne and Pt_pv at 400 eV": 3.4, "Ne_GW and Pt_sv_GW at 900 eV": 3.0}}, {"distance_Å": 1.6, "all_electrons_eV": 4.715, "VASP_eV": {"Ne and Pt at 400 eV": 4.897, "Ne and Pt_pv at 400 eV": 4.863, "Ne_GW and Pt_sv_GW at 900 eV": 4.84}, "error_in_%": {"Ne and Pt at 400 eV": 3.9, "Ne and Pt_pv at 400 eV": 3.1, "Ne_GW and Pt_sv_GW at 900 eV": 2.7}}, {"distance_Å": 1.8, "all_electrons_eV": 1.996, "VASP_eV": {"Ne and Pt at 400 eV": 2.092, "Ne and Pt_pv at 400 eV": 2.049, "Ne_GW and Pt_sv_GW at 900 eV": 2.034}}, {"distance_Å": 2.0, "all_electrons_eV": 0.936, "VASP_eV": {"Ne and Pt at 400 eV": 0.973, "Ne and Pt_pv at 400 eV": 0.957, "Ne_GW and Pt_sv_GW at 900 eV": 0.947}}, {"distance_Å": 2.2, "all_electrons_eV": 0.459, "VASP_eV": {"Ne and Pt at 400 eV": 0.476, "Ne and Pt_pv at 400 eV": 0.472, "Ne_GW and Pt_sv_GW at 900 eV": 0.464}}]}, "run_times": ["a free atom's levels in PySCF, in r²SCAN and then Hartree–Fock, to choose its frozen core, 2 runs (1 atoms): 2 to 10 s each on 16 vCPUs (AMD EPYC).", "all-electron runs of a free atom in PySCF: a search of its configurations in r²SCAN, and then LDA, PBE0, ωB97M-V, Hartree–Fock, MP2 and CCSD(T), 2 runs (1 atoms): 15 to 346 s each on 16 vCPUs (AMD EPYC).", "all-electron runs of the pair at each distance in PySCF: a search of its configurations in r²SCAN, and then LDA, PBE0, ωB97M-V, Hartree–Fock, MP2 and CCSD(T) (2 atoms): 2,298 s on 32 vCPUs (AMD EPYC).", "a search of the pair's configurations, in all-electron Hartree–Fock in PySCF (2 atoms): 2,671 s on 16 vCPUs (AMD EPYC).", "all-electron runs of a free atom in PySCF, from each high-spin filling of its s and d orbitals: r²SCAN, LDA, PBE0, ωB97M-V, Hartree–Fock, MP2 and CCSD(T) (1 atoms): 615 s on 16 vCPUs (AMD EPYC).", "all-electron r²SCAN single points without spin in PySCF, of the pair and its atoms (2 atoms): 99 s on 16 vCPUs (AMD EPYC)."]}